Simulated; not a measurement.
{"formula": "SrIr2Sb2", "space_group": "C2/m", "property": "Bader charges", "method": {"name": "r²SCAN, with Bader's analysis of the density", "program": "our DFT code", "known_error": "In our tests on over 100 crystals, our DFT code's and VASP's mean charges of an element differed by 0.01 e in the median, and by about 0.3 e at most, in perchlorates, where our DFT code's match a calculation with all the electrons."}, "notes": ["A Bader charge is not an oxidation state: in a salt it's usually smaller, and in an alloy it also counts how the atoms share the space.", "Our own script averages the atoms' charges, and gives any maximum of the density on a bond between two like atoms of a non-metal or metalloid to those atoms.", "Electrons between the atoms, as in an electride, count as an atom's unless the density has a maximum there.", "The values leave out spin–orbit coupling."], "caution": "The crystal's structure or ground state is in some doubt; see the notes after the results.", "values": {"mean_charges_e": {"Sr": 1.45, "Ir": -0.98, "Sb": 0.26}, "mean_basin_volumes_Å3": {"Sr": 19.4, "Ir": 24.9, "Sb": 23.9}}, "structure": {"cell": {"a": 5.974, "b": 7.286, "c": 5.98, "beta": 116}, "sites": [["Sr", "2a", 0, 0, 0], ["Ir", "4h", 0, 0.2166, 0.5], ["Sb", "4i", 0.3841, 0, 0.702]], "relaxed_in": "r²SCAN", "starting_structure": "a calculated one from the Alexandria database"}, "ground_state": {"method": "r²SCAN", "program": "our DFT code", "energy_above_hull_meV_per_atom": 67, "magnetic_order": "none"}, "notes_on_the_results": {"notes": ["The remaining notes are on the crystal's structure and ground state.", "Another structure of this formula, one from OQMD in space group P4/nmm, lies 43 meV per atom below the crystal."]}, "run_times": {"this_property": ["Our DFT code, r²SCAN single point with Bader charges (5 atoms, 768 k-points): 17 s on 4 vCPUs (AMD EPYC)."]}}